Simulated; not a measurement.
{"formula": "BaPaTaS6", "space_group": "P-31c", "property": "relaxed structure and formation energy", "method": {"name": "r²SCAN+rVV10", "program": "dft", "known_error": "On compounds of Pa to Cm in our tests, with or without rVV10, it missed over 50 measured formation enthalpies by 0.07 to 0.08 eV per atom and 147 volumes by 2.2% on average. Its competing phases and elements may have used any of our builds. Put on one zero, their energies agreed within 0.13 meV per atom in nine of ten, but about one magnetic run in fifty ended in another state."}, "notes": ["A learned potential took the relaxation's first steps, and DFT finished it. No distortion of lower symmetry was looked for, except any that an order of spins or orbitals brings, so the crystal may be unstable against one.", "The values with spin–orbit coupling rest on a further run, with no atom moved. All the others leave it out. With Pa to Cm we haven't tested the coupling's effect on the formation energy against measurement, and it can differ much between functionals and between programs.", "The hull is built from a list of measured and predicted phases of these elements, in the same method. Most of those were relaxed by a learned potential and then loosely by DFT, which in a few left the potential's cell as it was.", "In our tests the cohesive energies of 22 transition metals missed by 0.4 eV per atom on average, and a compound carries its elements' errors in proportion.", "In our tests the cohesive energies of Th to Cm missed by up to 1 eV per atom.", "Our list of phases has no other structure of this formula, so none was compared.", "Few compounds of Pa have been made, so a missing competing phase is likelier than usual.", "Protactinium has no stable isotope, so this crystal is radioactive.", "The gap in r²SCAN+rVV10 is typically 20 to 30% too narrow, by our tests."], "structure": {"cell": {"a": 6.66, "c": 13.103}, "sites": [["Ba", "2b", 0, 0, 0], ["Pa", "2c", "1/3", "2/3", 0.25], ["Ta", "2d", "2/3", "1/3", 0.25], ["S", "12i", 0.0205, 0.3956, 0.6381]], "relaxed_in": "r²SCAN+rVV10", "before_relaxation": {"source": "a calculated one from the Alexandria database", "space_group": "P-31c", "cell": {"a": 6.687, "c": 13.566}, "sites": [["Ba", "2b", 0, 0, 0], ["Pa", "2c", "1/3", "2/3", 0.25], ["Ta", "2d", "2/3", "1/3", 0.25], ["S", "12i", 0.02, 0.3919, 0.6422]]}}, "values": {"formation_energy_eV_per_atom": -1.664, "energy_above_hull_meV_per_atom": 52, "cohesive_energy_eV_per_atom": 5.65, "band_gap_eV": 1.79, "gap_is_direct": false, "least_direct_gap_eV": 1.88, "density_g_per_cm3": 4.89, "volume_Å3_per_atom": 27.96, "magnetic_order": "none", "formation_energy_with_spin_orbit_eV_per_atom": -1.671, "band_gap_with_spin_orbit_eV": 1.71, "least_direct_gap_with_spin_orbit_eV": 1.81, "dimensions_of_bonding": 3, "is_polar": false, "nearest_neighbours_Å": {"Ta–S": 2.45, "Pa–S": 2.63, "Ba–S": 3.14}, "neighbours": {"Ba": "6 S at 3.14 Å [BaS₆ octahedron]", "Pa": "6 S at 2.63 Å [PaS₆ octahedron, angles 78 to 100°]", "Ta": "6 S at 2.45 Å [TaS₆ octahedron, angles 85 to 101°]", "S": "1 Ta at 2.45 Å, 1 Pa at 2.63 Å and 1 Ba at 3.14 Å"}, "shortest_distances_of_other_pairs_Å": {"Pa–Ta": 3.85}, "lowest_mixture_of_other_formulas": [{"formula": "Ba5Ta4S15", "space_group": "C2/m", "share_of_atoms": 0.533, "formation_energy_eV_per_atom": -1.766, "structure_is_from": "our own calculations"}, {"formula": "Pa2S5", "space_group": "C2/c", "share_of_atoms": 0.389, "formation_energy_eV_per_atom": -1.776, "structure_is_from": "Alexandria"}, {"formula": "TaS3", "space_group": "P2_1/m", "share_of_atoms": 0.044, "formation_energy_eV_per_atom": -0.964, "structure_is_from": "the Materials Project"}, {"formula": "TaS2", "space_group": "P6_3/mmc", "share_of_atoms": 0.033, "formation_energy_eV_per_atom": -1.209, "structure_is_from": "the Materials Project"}], "energy_above_that_mixture_meV_per_atom": 52}, "notes_on_the_results": {"notes": ["Through its 6 S, Ba shares corners with 6 Pa and 6 Ta. Through its 6 S, Pa shares edges with 3 Ta, and corners with 6 Ba. Through its 6 S, Ta shares edges with 3 Pa, and corners with 6 Ba.", "The formation energy is relative to bcc Ba, tetragonal Pa, bcc Ta and orthorhombic S₈.", "No moments survive from a start with parallel spins.", "The band gap is indirect, from Γ to a point near k = (0.53, −0.07, 0.33). The least direct gap lies at a point near k = (0.6, −0.22, 0.21). Here k is in the reciprocal axes of the conventional cell."]}, "run_times": {"relaxation_and_ground_state": ["The learned potential PET-MAD, first guess at the structure, which DFT may not use (18 atoms): 11 s on 4 vCPUs (Intel Xeon).", "r²SCAN+rVV10 single point, 2 runs (18 atoms): 12 s (18 k-points) and 22 s (32 k-points, spin-polarised) on 4 vCPUs (Intel Xeon).", "r²SCAN+rVV10 single point (18 atoms, 108 k-points): 5 s on 16 vCPUs (AMD EPYC).", "r²SCAN+rVV10 relaxation (18 atoms, 32 k-points, 6 steps): 15 s on 16 vCPUs (Intel Xeon).", "r²SCAN+rVV10 single point with band energies, 4 runs (18 atoms, 32 k-points): from 5 s (bands at 15 k-points) to 12 s (bands at 31 k-points) on 16 vCPUs, summing to 36 s.", "r²SCAN+rVV10+SOC single point with band energies (18 atoms, 18 k-points, bands at 11 k-points): 17 s on 16 vCPUs (Intel Xeon).", "Together these used 22 vCPU-minutes."]}}